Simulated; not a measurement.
{"formula": "ZnS", "space_group": "P3m1", "property": "point defect", "of": {"defect": "In on Zn's site", "site": ["Zn", "1b", "1/3", "2/3", 0.3755]}, "method": {"name": "DD-RSH-CAM supercell at one k-point, with the atoms held where r²SCAN left them after a search in PBEsol, and corrected for its size", "program": "VASP 6.6.1, with our DFT code for the band gap and the permittivities, and pydefect 0.10.1 for the correction", "known_error": "Seventeen donors' levels were 0.19 eV from measured ones on average, but the six deeper than 0.1 eV were 0.4 off and the worst 1.7."}, "notes": ["VASP then ran DD-RSH-CAM on four of the defect's structures and on the perfect cell, with the atoms held. Those are the states that were stable in r²SCAN or might become so, and the hybrid hasn't tested any other charge. The valence-band top is the perfect cell's highest level, moved by r²SCAN's step from its k-point to the true top, and the gap of 4.1 eV is DD-RSH-CAM's by our DFT code. DD-RSH-CAM's share of exact exchange falls from 100% at short range to 18% at long range, which is the inverse of the crystal's electronic permittivity, and is half way between at 0.4 Å.", "Only the nearest neighbours are listed, so longer bonds may be left out.", "The remaining notes are on the crystal's structure and ground state.", "The gap in r²SCAN is typically 20 to 30% too narrow, by our tests."], "caution": "Some of these results are doubtful; see the notes after them.", "values": {"host_band_gap_eV": 4.1, "stable_charges": [1, -1], "further_charges_may_be_stable": true, "transition_levels": [{"charges": "+1/-1", "above_valence_band_eV": 3.63, "below_conduction_band_eV": 0.47}]}, "structure": {"cell": {"a": 3.81, "c": 24.91}, "sites": [["Zn", "1a", 0, 0, 0], ["Zn", "1a", 0, 0, 0.2504], ["Zn", "1a", 0, 0, 0.6253], ["Zn", "1b", "1/3", "2/3", 0.1251], ["Zn", "1b", "1/3", "2/3", 0.3755], ["Zn", "1b", "1/3", "2/3", 0.7502], ["Zn", "1c", "2/3", "1/3", 0.5004], ["Zn", "1c", "2/3", "1/3", 0.8751], ["S", "1a", 0, 0, 0.0937], ["S", "1a", 0, 0, 0.3442], ["S", "1a", 0, 0, 0.719], ["S", "1b", "1/3", "2/3", 0.2189], ["S", "1b", "1/3", "2/3", 0.4691], ["S", "1b", "1/3", "2/3", 0.8439], ["S", "1c", "2/3", "1/3", 0.594], ["S", "1c", "2/3", "1/3", 0.9688]], "relaxed_in": "r²SCAN", "starting_structure": "a calculated one from the Materials Project"}, "ground_state": {"method": "r²SCAN", "program": "our DFT code", "energy_above_hull_meV_per_atom": 0, "magnetic_order": "none"}, "notes_on_the_results": {"notes": ["Charges from +1 to −1 were calculated, in a supercell of 112 atoms whose images lie 10.1 Å apart. There, at one mean-value k-point, away from Γ, VASP relaxed 14 defect structures with PBEsol, and then, with r²SCAN, the best at each charge that the defect held. A relaxation stops, often at its first step in the second functional, once it is predicted to gain under 4 meV more in the first or 8 meV in the second, and that gain is counted. One that runs out of steps may have up to 50 meV left. The size correction (after Kumagai and Oba) uses a static permittivity of 8.5 to 8.6 by axis. Of three sites it is on the one that is lowest at a charge of +1, by 0.01 and 0.02 eV in PBEsol. Its other charges were started only there, and on another site its levels may differ. Of the eight sites that Zn has, only three were calculated.", "As the Fermi level rises through the gap, the defect's charge goes from +1 to −1. (+1/−1) lies 3.63 eV above the valence-band top and 0.47 eV below the conduction-band bottom. It takes more than one electron at once, but there the charge 0 lies 0.03 eV higher, so near that a negative U isn't shown.", "Counting from the valence-band top, the study from r²SCAN's energies, in HSE06's gap of 3.4 eV, has (+1/0) at 2.75 eV. That puts (+1/0) 0.64 eV below HSE06's conduction-band bottom. That study's energy at a charge of 0 isn't plain r²SCAN's, whose self-interaction tends to spread a carrier. The trapped electron's energy is taken from its orbital, as calculated in the same structure without that carrier. Not all of that study's levels are settled.", "At a charge of +1, it has 4 S at 2.46 Å, where Zn had 4 S at 2.33 Å. At a charge of −1, it has 4 S at 2.72 to 2.93 Å and 1 Zn at 3.18 Å, where Zn had 4 S at 2.33 Å, and lies 0.6 Å off the site, and one S atom has moved 1.0 Å away from the defect's site.", "With self-interaction taken out, the study in r²SCAN traps an electron 0.64 eV from the conduction-band bottom, at a charge of 0. Methods can differ by half an eV or more on such a carrier, even on one structure.", "No starting structure put a second electron into the first one's distortion, so a state with two may lie lower than any here, which would deepen its level or add one.", "Another form of this crystal is 1 meV per atom lower, so this one may be unstable to a distortion that this supercell can't hold."]}, "run_times": {"this_property": ["Our DFT code, r²SCAN DFPT permittivity and Born charges with their ground state (16 atoms, 98 k-points, further k-points of its own for the field's response): 42 s on 16 vCPUs (AMD EPYC).", "Our DFT code, RPA@r²SCAN dielectric matrix at one q-point with its ground state (16 atoms, 4 k-points, 1,306 empty bands, 150 eV screening cutoff): 41 s on 16 vCPUs (AMD EPYC).", "Our DFT code, DD-RSH-CAM single point (16 atoms, 36 k-points): 49 s on 16 vCPUs (AMD EPYC).", "Our DFT code, r²SCAN single point (16 atoms, 36 k-points): 10 s on 4 vCPUs (AMD EPYC).", "Our DFT code, HSE06 single point (16 atoms, 36 k-points): 42 s on 16 vCPUs (AMD EPYC).", "Our DFT code, r²SCAN single point with band energies (16 atoms, 144 k-points, bands at 4 k-points): 22 s on 4 vCPUs (AMD EPYC).", "Our DFT code, r²SCAN DFPT Γ-point phonons, permittivity and Born charges with their ground state (16 atoms, 98 k-points, further k-points of its own for the field's response): 89 s on 16 vCPUs (AMD EPYC).", "pydefect, finite-size charge corrections, 21 runs: 2 to 11 s each on 4 vCPUs, summing to 76 s.", "Its runs, timed or not, include those on the perfect crystal, and the semilocal search for the defect's structures."]}}